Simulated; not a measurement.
{"formula": "Ba2RuO5", "space_group": "P4/mmm", "property": "magnetic moments under pressure", "method": {"name": "r²SCAN, from cells of slightly less and more volume with the shape and atoms relaxed, at 0 K", "program": "dft", "known_error": "In our tests of r²SCAN on three strongly magnetic metals, the net moment's fall with pressure was within 12% of the measured one in two of them, but three times too small in YFe₂, and in 29 crystals whose d ln m/d ln V was 1 or more, another meta-GGA found no magnetic order in half, and typically differed by a factor of two in the rest."}, "notes": ["The remaining notes are on the crystal's structure and ground state.", "Without a U, r²SCAN can turn an insulating oxide or halide with moments into a metal.", "r²SCAN can give a metal moments that are too large, or that the real one lacks, and can choose the wrong order."], "caution": "The crystal's structure or ground state is in some doubt; see the notes after the results.", "values": {"log_moment_slope_with_log_volume": 0.24, "hydrostatic_bulk_modulus_GPa": 71.8}, "structure": {"cell": {"a": 5.884, "c": 3.845}, "sites": [["Ba", "2e", 0, 0.5, 0.5], ["Ru", "1a", 0, 0, 0], ["O", "1b", 0, 0, 0.5], ["O", "4j", 0.2277, 0.2277, 0]], "relaxed_in": "r²SCAN", "starting_structure": "a calculated one from the Open Quantum Materials Database"}, "ground_state": {"method": "r²SCAN", "program": "dft", "energy_above_hull_meV_per_atom": 72, "magnetic_order": "antiferromagnetic"}, "notes_on_the_results": {"notes": ["With 2% less and more volume (steps of 0.02 in ln V), and the shape and atoms relaxed, in the same magnetic order, the pressure changes by +1.49 and −1.38 GPa, which is a bulk modulus of 71.8 GPa. Each 1% of volume changes a by 0.43% and c by 0.14%.", "The integral of the spin density's size, which is 0.23 μB per atom, changes by −0.49% when squeezed and by +0.45% when stretched, so d ln m/d ln V is 0.24.", "The remaining notes are on the crystal's structure and ground state.", "The ground state leaves out spin–orbit coupling, which is strong on Ru, and can change or remove the moments, and with them the order and any gap."]}, "run_times": {"this_property": ["r²SCAN relaxation in a fixed cell, 6 runs (16 atoms, 7×7×7 k-mesh, spin-polarised): from 14 s (2 steps) to 28 s (4 steps) on 16 vCPUs (AMD EPYC), summing to 2.3 min."]}}